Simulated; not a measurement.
{"formula": "HfZr5Al3", "space_group": "P6_3/mcm", "property": "relaxed structure and formation energy", "method": {"name": "r²SCAN", "program": "dft", "known_error": "On alloys and other crystals with few anions or none in our tests, it missed measured formation enthalpies by 0.05 eV per atom and volumes by 1.5% on average. Its competing phases and elements may have used any of our builds. Put on one zero, their energies agreed within 0.13 meV per atom in nine of ten, but about one magnetic run in fifty ended in another state."}, "notes": ["A learned potential took the relaxation's first steps, and DFT finished it. No distortion of lower symmetry was looked for, except any that an order of spins or orbitals brings, so the crystal may be unstable against one.", "The values with spin–orbit coupling rest on a further run, with no atom moved. All the others leave it out.", "The hull is built from a list of measured and predicted phases of these elements, in the same method. Most of those were relaxed by a learned potential and then loosely by DFT, which in a few left the potential's cell as it was.", "In our tests the cohesive energies of 22 transition metals missed by 0.4 eV per atom on average, and a compound carries its elements' errors in proportion.", "The states at the Fermi level are averaged over about 0.1 eV.", "A label such as Zr1 counts that element's sites, in the structure's order.", "The formation energy is relative to hcp Hf, ω-Zr (lower in r²SCAN than its usual form) and fcc Al.", "Our list of phases has no other structure of this formula, so none was compared."], "structure": {"cell": {"a": 8.462, "c": 5.928}, "sites": [["Hf", "2b", 0, 0, 0], ["Zr", "4d", "1/3", "2/3", 0], ["Zr", "6g", 0.3333, 0, 0.25], ["Al", "6g", 0.668, 0, 0.25]], "relaxed_in": "r²SCAN", "before_relaxation": {"source": "a calculated one from the Alexandria database", "space_group": "P6_3/mcm", "cell": {"a": 8.479, "c": 5.923}, "sites": [["Hf", "2b", 0, 0, 0], ["Zr", "4d", "1/3", "2/3", 0], ["Zr", "6g", 0.3328, 0, 0.25], ["Al", "6g", 0.6673, 0, 0.25]]}}, "values": {"formation_energy_eV_per_atom": -0.378, "energy_above_hull_meV_per_atom": 25, "cohesive_energy_eV_per_atom": 5.44, "band_gap_eV": 0.0, "states_at_fermi_level_per_eV_per_atom": 0.8, "unenhanced_sommerfeld_coefficient_mJ_per_K2_per_mol_of_atoms": 1.88, "density_g_per_cm3": 6.46, "volume_Å3_per_atom": 20.42, "magnetic_order": "none", "formation_energy_with_spin_orbit_eV_per_atom": -0.378, "band_gap_with_spin_orbit_eV": 0.0, "states_at_fermi_level_with_spin_orbit_per_eV_per_atom": 0.8, "dimensions_of_bonding": 3, "is_polar": false, "nearest_neighbours_Å": {"Zr–Al": 2.81, "Hf–Hf": 2.96, "Zr–Zr": 2.96}, "neighbours": {"Hf": "2 Hf at 2.96 Å, 6 Al at 3.18 Å and 6 Zr at 3.19 Å", "Zr1": "8 Zr (2 at 2.96 and 6 at 3.19 Å) and 6 Al at 3.19 Å", "Zr2": "5 Al (2 at 2.81, 1 at 2.83 and 2 at 2.96 Å), 4 Zr at 3.19 Å and 2 Hf at 3.19 Å", "Al": "9 Zr at 2.81 to 3.19 Å and 2 Hf at 3.18 Å"}, "lowest_mixture_of_other_formulas": [{"formula": "Zr4Al3", "space_group": "P6/mmm", "share_of_atoms": 0.778, "formation_energy_eV_per_atom": -0.512, "structure_is_from": "the Materials Project"}, {"formula": "HfZr2", "space_group": "P6/mmm", "share_of_atoms": 0.167, "formation_energy_eV_per_atom": -0.03, "structure_is_from": "OQMD"}, {"formula": "Hf", "share_of_atoms": 0.056}], "energy_above_that_mixture_meV_per_atom": 25}, "notes_on_the_results": {"notes": ["The relaxed crystal is itself among the listed phases, one from Alexandria.", "No lower state came from starting with parallel or opposed spins."]}, "run_times": {"relaxation_and_ground_state": ["The learned potential PET-MAD, first guess at the structure, which DFT may not use (18 atoms): 10 s on 4 vCPUs (AMD EPYC).", "r²SCAN single point, 2 runs (18 atoms): 13 s (150 k-points, light settings) and 30 s (36 k-points, spin-polarised) on 4 vCPUs (AMD EPYC).", "r²SCAN single point, 9 runs (18 atoms): from 10 s (324 k-points) to 20 s (150 k-points, spin-polarised, light settings) on 16 vCPUs (AMD EPYC), summing to 2.0 min.", "r²SCAN relaxation (18 atoms, 175 k-points, 4 steps): 11 s on 16 vCPUs (AMD EPYC).", "r²SCAN single point with band energies (18 atoms, 175 k-points, bands at 78 k-points): 16 s on 16 vCPUs (AMD EPYC).", "r²SCAN single point with density of states (18 atoms, 80 k-points, 640-point k-mesh for the density of states): 11 s on 16 vCPUs (AMD EPYC).", "r²SCAN+SOC single point with density of states (18 atoms, 80 k-points, 640-point k-mesh for the density of states): 36 s on 16 vCPUs (AMD EPYC).", "Together these used 55 vCPU-minutes."]}}